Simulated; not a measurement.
{"formula": "AgIn3P2Se2", "space_group": "P-4m2", "property": "spin–orbit splittings at the band edges", "method": {"name": "r²SCAN with spin–orbit coupling", "program": "dft", "known_error": "In our tests on 11 semiconductors with no atom heavier than tellurium, r²SCAN's split-off energies were typically 5% under the measured ones (in Carrier and Wei, arXiv:cond-mat/0403409), while its gaps are usually too narrow, and its spin splittings have had only one test against measurement (Sakano et al., arXiv:1205.3005)."}, "notes": ["The bands, and so the gap, were made self-consistent with spin–orbit coupling, with no atom moved.", "The remaining notes are on the crystal's structure and ground state.", "r²SCAN+rVV10 puts Cu's and Ag's filled d levels too high, so such a compound's gap is typically 0.6 to 1.1 eV too narrow, and can close."], "caution": "Some of these results are doubtful; see the notes after them.", "structure": {"cell": {"a": 4.173, "c": 12.184}, "sites": [["Ag", "1a", 0, 0, 0], ["In", "1d", 0, 0, 0.5], ["In", "2f", 0.5, 0.5, 0.2598], ["P", "2g", 0, 0.5, 0.3796], ["Se", "2g", 0, 0.5, 0.8686]], "relaxed_in": "r²SCAN+rVV10", "starting_structure": "a calculated one, made by putting other elements into a structure from the Materials Project or the Crystallography Open Database and relaxing it with the learned potential PET-OMat"}, "values": {"r²SCAN_gap_without_the_coupling_eV": 0.47, "r²SCAN_gap_with_the_coupling_eV": 0.44, "valence_top_at": "Γ", "conduction_bottom_at": "Γ", "valence_spin_splitting_meV": 0, "valence_spin_splitting_coefficient_α_eV_Å": "under 0.05", "conduction_spin_splitting_meV": 0, "conduction_spin_splitting_coefficient_α_eV_Å": 0.08}, "ground_state": {"method": "r²SCAN+rVV10", "program": "dft", "energy_above_hull_meV_per_atom": 12, "magnetic_order": "none"}, "notes_on_the_results": {"notes": ["r²SCAN's gap with the coupling, 0.44 eV, is well under HSE06's with spin–orbit coupling, 0.91, which can make the spin splittings many times too large.", "Without the coupling, neither edge is a threefold level that lies clear of the other bands, so no split-off energy is given.", "Spins at the valence edge: the band's two branches lie within 1 meV of each other. Near Γ they have no splitting that is linear in k, or one with a coefficient under 0.05 eV Å.", "Spins at the conduction edge: the band's two branches lie within 1 meV of each other. Near Γ they part by 2αk, with a linear coefficient α of 0.08 eV Å across [0 0 1] and next to nothing along it. The spins turn the opposite way to k as k goes round the point, in Dresselhaus's pattern. Their component along any one axis makes up at most 50% of their squared length, with each direction of k weighted by its splitting squared."]}, "run_times": {"this_property": ["r²SCAN single point, 2 runs (8 atoms): 8 s (50 k-points) and 16 s (243 k-points) on 4 vCPUs (Intel Xeon).", "r²SCAN single point with band energies, 2 runs (8 atoms, 128 k-points): 11 s (bands at 3 k-points) and 32 s (bands at 78 k-points) on 4 vCPUs (Intel Xeon).", "r²SCAN+SOC single point with band energies (8 atoms, 100 k-points, with a search for the band edges): 3.1 min on 16 vCPUs (AMD EPYC).", "Together these used 54 vCPU-minutes."]}}